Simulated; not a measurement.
{"formula": "RbKTlCl3", "space_group": "P2_1/m", "property": "Bader charges", "method": {"name": "r²SCAN+rVV10, with Bader's analysis of the density", "program": "our DFT code", "known_error": "In our tests on over 100 crystals, our DFT code's and VASP's mean charges of an element differed by 0.01 e in the median, and by about 0.3 e at most, in perchlorates, where our DFT code's match a calculation with all the electrons."}, "notes": ["Sites are numbered by element in the order of the structure's list, and are given only where an element's atoms differ by 0.05 e or more.", "A Bader charge is not an oxidation state: in a salt it's usually smaller, and in an alloy it also counts how the atoms share the space.", "Our own script averages the atoms' charges, and gives any maximum of the density on a bond between two like atoms of a non-metal or metalloid to those atoms.", "The values leave out spin–orbit coupling.", "The remaining notes are on the crystal's structure and ground state.", "Without spin–orbit coupling, the gap in r²SCAN+rVV10 of a halide of Tl or Pb is typically about 10% too narrow.", "With spin–orbit coupling a gap in r²SCAN+rVV10 is usually too narrow, so it needn't be nearer the real one than the gap without."], "structure": {"cell": {"a": 7.895, "b": 4.274, "c": 11.753, "beta": 103.27}, "sites": [["Rb", "2e", 0.1553, 0.25, 0.2004], ["K", "2e", 0.7327, 0.25, 0.4488], ["Tl", "2e", 0.3661, 0.25, 0.8661], ["Cl", "2e", 0.0555, 0.25, 0.6626], ["Cl", "2e", 0.5499, 0.25, 0.6553], ["Cl", "2e", 0.7859, 0.25, 0.0036]], "relaxed_in": "r²SCAN+rVV10", "starting_structure": "a calculated one from the Alexandria database"}, "values": {"mean_charges_e": {"Rb": 0.86, "K": 0.85, "Tl": 0.68, "Cl": -0.8}, "charges_of_unlike_sites_e": {"Cl1": -0.81, "Cl2": -0.83, "Cl3": -0.76}, "mean_basin_volumes_Å3": {"Rb": 27.9, "K": 21.6, "Tl": 33.8, "Cl": 35.7}}, "ground_state": {"method": "r²SCAN+rVV10", "program": "our DFT code", "energy_above_hull_meV_per_atom": 43, "magnetic_order": "none"}, "run_times": {"this_property": ["Our DFT code, r²SCAN+rVV10 single point with Bader charges (12 atoms, 100 k-points): 9 s on 16 vCPUs (Intel Xeon)."]}}